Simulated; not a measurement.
{"material": "amorphous Hf₅₂Al₄₀La₈ oxide", "family": "amorphous high-κ oxides", "design": {"base": "Hf", "second": "Al", "second_percent": 40, "third": "La", "third_percent": 8, "fourth": null, "fourth_percent": 0, "nitrogen": 0}, "nominal_atomic_percent": {"Al": 14.49, "Hf": 18.84, "La": 2.9, "O": 63.77}, "method": "One cell of this glass, which learned potentials quenched from the melt and DFT then relaxed. One cell's values scatter about the glass's. Springs kept the hot anions from pairing. So fast a quench leaves more disorder than a real glass has, and the composition may really crystallise or unmix. VASP then calculated the cells in r²SCAN+rVV10 at one k-point, without spin. A cell counts as relaxed if no force is over 0.15 eV/Å. A learned potential proposes how the ions follow a strain or a field, and directions in which it slides are pinned. That can leave one cell's modulus a fifth too high. The moduli are Voigt's averages, an upper bound. Neighbours are counted within 1.32 times the cation's usual distance to its three nearest anions, and their means are over the cations. The mean bond length averages each kind of bond's median. The formation energy is from the elements' crystals and molecules, whose runs had their own cutoff and k-meshes, with no correction. The electrons' responses are plain r²SCAN's. The spectrum is of independent electrons on a finer mesh, with the empty bands raised by HSE06's shift. Tauc's line is fitted where α is 30,000 to 200,000 per cm, and no gap is given where it ends well below the cells' lowest transitions. The index is at 633 nm, from ε∞ in a finite field, with that spectrum's dispersion.", "check_against_measurements": {"summary": "Against measurements on dense films and bulk glasses of oxides and oxynitrides, this method's mean error, and its root-mean-square error in a change, were: density 1% low and 5% (45 cases); Young's modulus 18% low and 21% (29 cases); index 1% high and 3% (34 cases); dielectric constant κ 3% low and 37% (76 cases); Tauc gap 13% low and 23% (31 cases, and 1 with no value). Over amorphous materials of all sorts, they were 1% high and 2% for 50 bond lengths, and 1% high and 13% for 53 coordination numbers. No formation energy or thermal conductivity was compared.", "properties": {"density": {"bar": "met", "least_change_taken_as_resolved": "12%"}, "Young's modulus": {"bar": "missed, with an error in a change of 21% (23% among films), against a bar of 11% and 64% for predicting no change", "least_change_taken_as_resolved": "26%"}, "refractive index": {"bar": "missed, with an error in a change of 4.1% among films, against a bar of 3.5% and 19% for predicting no change", "least_change_taken_as_resolved": "7%"}, "dielectric constant κ": {"bar": "missed, with an error in a change of 37% (45% among films), against a bar of 15% and 90% for predicting no change", "least_change_taken_as_resolved": "57%"}, "Tauc gap": {"bar": "missed, with an error in a change of 23%, against a bar of 9% and 39% for predicting no change", "least_change_taken_as_resolved": "26%"}, "mean bond length": {"bar": "missed, with an error in a change of 2.7% among films, against a bar of 2% and 22% for predicting no change", "least_change_taken_as_resolved": "4%"}, "mean coordination number": {"bar": "missed, with an error in a change of 13% (15% among films), against a bar of 10% and 69% for predicting no change", "least_change_taken_as_resolved": "17%"}}}, "atoms_in_the_cell": {"Al": 13, "Hf": 19, "La": 3, "O": 62}, "density_g_per_cm3": 7.173, "youngs_modulus_gpa": 155.229, "mean_coordination": 5.829, "mean_bond_length_angstrom": 2.065, "formation_energy_ev_per_atom": -3.582, "static_dielectric_constant": 13.792, "refractive_index": 1.939, "tauc_gap_ev": 5.812, "bulk_modulus_gpa": 127.043, "shear_modulus_gpa": 59.871, "electronic_dielectric_constant": 3.669, "hse06_gap_between_levels_at_gamma_ev": 5.642, "failures": [], "structure_from_the_learned_potential": {"cubic_cell_side_angstrom": 10.597, "positions_angstrom": {"Al": [[9.042, 8.732, 0.411], [5.589, 3.141, 8.217], [0.671, 2.829, 7.691], [10.032, 6.782, 2.171], [5.893, 5.88, 7.319], [2.699, 9.736, 6.124], [4.508, 9.562, 3.53], [0.672, 10.126, 8.298], [4.965, 10.58, 8.102], [8.503, 4.625, 8.91], [5.422, 6.645, 4.647], [7.535, 2.684, 3.71], [6.685, 9.033, 5.635]], "Hf": [[8.55, 2.792, 6.512], [2.228, 6.902, 4.155], [7.06, 2.64, 0.417], [10.237, 1.351, 2.502], [1.892, 4.247, 1.924], [7.405, 5.574, 1.872], [9.038, 7.069, 7.528], [2.703, 1.464, 3.272], [9.957, 5.068, 5.057], [5.394, 10.217, 0.536], [3.191, 7.965, 8.956], [7.487, 10.055, 2.663], [5.188, 1.311, 5.45], [8.194, 10.088, 8.329], [3.095, 4.261, 6.02], [6.46, 7.632, 9.617], [0.941, 6.113, 10.12], [9.898, 1.618, 10.039], [4.394, 7.09, 1.595]], "La": [[1.572, 9.34, 1.298], [10.305, 9.259, 5.134], [2.966, 2.269, 9.978]], "O": [[9.14, 2.377, 1.134], [6.049, 10.45, 6.558], [2.648, 7.134, 0.329], [9.805, 3.235, 8.726], [7.939, 9.106, 4.375], [1.803, 9.352, 9.416], [5.598, 8.914, 2.239], [5.859, 0.257, 3.9], [1.957, 6.576, 8.432], [4.833, 4.44, 7.266], [8.42, 1.16, 3.453], [1.104, 0.183, 3.406], [4.632, 8.387, 10.508], [7.277, 6.027, 8.468], [7.329, 9.381, 0.623], [6.435, 1.043, 1.496], [0.938, 1.384, 8.702], [6.597, 6.232, 5.802], [8.774, 0.852, 6.972], [8.42, 8.144, 9.383], [0.318, 5.421, 1.473], [5.996, 6.336, 0.505], [10.029, 8.959, 7.545], [8.963, 4.952, 6.832], [3.088, 5.687, 2.545], [5.008, 7.106, 8.251], [5.356, 3.039, 9.947], [5.227, 8.403, 4.846], [3.522, 0.031, 4.8], [7.918, 4.497, 0.062], [3.301, 8.232, 2.986], [0.553, 7.647, 3.239], [7.578, 8.477, 7.047], [3.727, 9.456, 7.504], [8.813, 3.483, 4.548], [10.567, 3.023, 6.141], [5.787, 6.223, 2.992], [0.027, 7.791, 0.525], [9.824, 10.225, 9.66], [9.043, 5.696, 3.294], [1.892, 4.293, 10.507], [9.842, 5.896, 9.06], [4.204, 0.396, 9.731], [3.868, 5.977, 5.206], [0.845, 1.158, 0.807], [2.24, 3.567, 7.658], [1.446, 5.099, 4.928], [3.684, 0.074, 2.095], [6.921, 3.587, 2.355], [9.491, 9.955, 1.881], [3.234, 2.713, 1.765], [9.938, 7.005, 5.718], [8.45, 7.283, 1.484], [3.591, 2.678, 4.846], [7.886, 1.314, 9.647], [7.295, 3.428, 8.028], [1.01, 2.794, 3.112], [2.023, 8.268, 5.512], [6.7, 2.558, 5.299], [1.252, 10.518, 6.628], [6.238, 9.741, 9.047], [4.777, 1.726, 7.515]]}}, "structure_relaxed_by_dft": {"cubic_cell_side_angstrom": 10.604, "positions_angstrom": {"Al": [[9.05, 8.739, 0.401], [5.582, 3.145, 8.228], [0.663, 2.83, 7.684], [10.038, 6.791, 2.17], [5.892, 5.885, 7.337], [2.711, 9.736, 6.129], [4.523, 9.578, 3.533], [0.664, 10.125, 8.308], [4.966, 10.583, 8.113], [8.505, 4.635, 8.912], [5.433, 6.658, 4.662], [7.535, 2.677, 3.718], [6.699, 9.064, 5.638]], "Hf": [[8.54, 2.804, 6.517], [2.235, 6.907, 4.144], [7.06, 2.646, 0.426], [10.244, 1.358, 2.492], [1.888, 4.246, 1.935], [7.414, 5.578, 1.885], [9.042, 7.068, 7.524], [2.699, 1.463, 3.284], [9.968, 5.059, 5.066], [5.408, 10.223, 0.531], [3.199, 7.969, 8.98], [7.496, 10.057, 2.657], [5.183, 1.315, 5.465], [8.189, 10.092, 8.327], [3.101, 4.273, 6.018], [6.473, 7.64, 9.636], [0.944, 6.109, 10.129], [9.89, 1.617, 10.032], [4.407, 7.088, 1.601]], "La": [[1.564, 9.338, 1.308], [10.327, 9.267, 5.137], [2.945, 2.256, 9.987]], "O": [[9.135, 2.373, 1.123], [6.061, 10.465, 6.575], [2.651, 7.134, 0.323], [9.801, 3.237, 8.72], [7.958, 9.135, 4.386], [1.806, 9.365, 9.429], [5.624, 8.941, 2.245], [5.873, 0.259, 3.918], [1.952, 6.592, 8.436], [4.829, 4.446, 7.272], [8.432, 1.164, 3.447], [1.095, 0.182, 3.406], [4.636, 8.393, 10.536], [7.281, 6.037, 8.48], [7.335, 9.378, 0.605], [6.452, 1.038, 1.503], [0.918, 1.38, 8.693], [6.6, 6.221, 5.818], [8.791, 0.862, 6.991], [8.429, 8.148, 9.381], [0.321, 5.429, 1.484], [6.014, 6.347, 0.518], [10.035, 8.959, 7.551], [8.96, 4.953, 6.844], [3.09, 5.698, 2.535], [5.008, 7.106, 8.278], [5.349, 3.037, 9.96], [5.251, 8.418, 4.845], [3.53, 0.026, 4.805], [7.922, 4.5, 0.061], [3.333, 8.234, 2.99], [0.57, 7.665, 3.217], [7.58, 8.481, 7.046], [3.736, 9.456, 7.51], [8.806, 3.493, 4.546], [10.562, 3.05, 6.136], [5.796, 6.237, 3.004], [0.02, 7.785, 0.514], [9.829, 10.228, 9.657], [9.057, 5.707, 3.294], [1.866, 4.284, 10.521], [9.849, 5.9, 9.066], [4.204, 0.389, 9.738], [3.871, 5.993, 5.201], [0.842, 1.155, 0.793], [2.24, 3.556, 7.648], [1.456, 5.093, 4.901], [3.686, 0.066, 2.11], [6.93, 3.591, 2.359], [9.499, 9.963, 1.862], [3.217, 2.711, 1.768], [9.968, 7.0, 5.722], [8.455, 7.3, 1.49], [3.588, 2.68, 4.858], [7.875, 1.316, 9.652], [7.286, 3.44, 8.039], [1.003, 2.789, 3.111], [2.036, 8.279, 5.498], [6.71, 2.541, 5.308], [1.258, 10.513, 6.638], [6.237, 9.74, 9.051], [4.785, 1.723, 7.527]]}}, "run_times": ["melt and quench on the learned potential PET-MAD-S 1.6 (with VASP's single points, to correct its pressure), 6 runs (97 to 102 atoms): 8,174 to 13,099 s each on 4 vCPUs (AMD EPYC).", "r²SCAN+rVV10 relaxation in VASP, 6 runs (97 to 102 atoms): 260 to 611 s each on 16 vCPUs (AMD EPYC, Intel Xeon).", "r²SCAN response to a field in VASP, 4 runs (97 to 102 atoms): 1,410 to 2,340 s each on 16 vCPUs (AMD EPYC, Intel Xeon).", "r²SCAN+rVV10 force constants in VASP, 4 runs (97 to 102 atoms): 652 to 970 s each on 16 vCPUs (AMD EPYC).", "r²SCAN+rVV10 elastic constants in VASP, 6 runs (97 to 102 atoms): 1,179 to 2,911 s each on 16 vCPUs (AMD EPYC).", "HSE06 levels in VASP, 4 runs (97 to 102 atoms): 226 to 531 s each on 16 vCPUs (AMD EPYC, Intel Xeon).", "r²SCAN optical spectrum in VASP, 4 runs (97 to 102 atoms): 616 to 1,304 s each on 16 vCPUs (AMD EPYC)."]}